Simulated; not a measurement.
{"formula": "Sc3Ru2", "space_group": "I4/mmm", "property": "relaxed structure and formation energy", "method": {"name": "r²SCAN", "program": "dft", "known_error": "On alloys and other crystals with few anions or none in our tests, it missed measured formation enthalpies by 0.05 eV per atom and volumes by 1.5% on average. Its competing phases and elements may have used one too. Put on one zero, their energies agreed within 0.13 meV per atom in nine of ten, but about one magnetic run in fifty ended in another state."}, "notes": ["A learned potential took the relaxation's first steps, and DFT finished it. No distortion of lower symmetry was looked for, except any that an order of spins or orbitals brings, so the crystal may be unstable against one.", "The hull is built from a list of measured and predicted phases of these elements, in the same method. Most of those were relaxed by a learned potential and then loosely by DFT, which in a few left the potential's cell as it was.", "In our tests the cohesive energies of 22 transition metals missed by 0.4 eV per atom on average, and a compound carries its elements' errors in proportion.", "The states at the Fermi level are averaged over about 0.1 eV.", "A label such as Sc1 counts that element's sites, in the structure's order.", "The formation energy is relative to hcp Sc (ferromagnetic in r²SCAN, unlike the real metal; the moments lower it by about 40 meV per atom) and hcp Ru."], "structure": {"cell": {"a": 3.239, "c": 17.466}, "sites": [["Sc", "2a", 0, 0, 0], ["Sc", "4e", 0, 0, 0.1757], ["Ru", "4e", 0, 0, 0.405]], "relaxed_in": "r²SCAN", "before_relaxation": {"source": "a guess, made by putting other elements into another crystal's structure, and relaxing or resizing it with learned potentials", "space_group": "I4/mmm", "cell": {"a": 3.237, "c": 17.363}, "sites": [["Sc", "2a", 0, 0, 0], ["Sc", "4e", 0, 0, 0.1767], ["Ru", "4e", 0, 0, 0.4048]]}}, "values": {"formation_energy_eV_per_atom": -0.564, "energy_above_hull_meV_per_atom": 0, "cohesive_energy_eV_per_atom": 5.5, "band_gap_eV": 0.0, "states_at_fermi_level_per_eV_per_atom": 0.48, "unenhanced_sommerfeld_coefficient_mJ_per_K2_per_mol_of_atoms": 1.14, "density_g_per_cm3": 6.11, "volume_Å3_per_atom": 18.32, "magnetic_order": "none", "dimensions_of_bonding": 3, "is_polar": false, "nearest_neighbours_Å": {"Sc–Ru": 2.69}, "neighbours": {"Sc1": "8 Ru at 2.83 Å and 6 Sc (2 at 3.07 and 4 at 3.24 Å)", "Sc2": "4 Ru at 2.69 Å and 9 Sc (1 at 3.07, 4 at 3.24 and 4 at 3.46 Å)", "Ru": "8 Sc (4 at 2.69 and 4 at 2.83 Å)"}, "shortest_distances_of_other_pairs_Å": {"Ru–Ru": 3.24}, "lowest_mixture_of_other_formulas": [{"formula": "Sc5Ru3", "space_group": "P4/mmm", "share_of_atoms": 0.64, "formation_energy_eV_per_atom": -0.542, "structure_is_from": "Alexandria"}, {"formula": "Sc5Ru4", "space_group": "I4/mmm", "share_of_atoms": 0.36, "formation_energy_eV_per_atom": -0.565, "structure_is_from": "our own calculations"}], "energy_above_that_mixture_meV_per_atom": -14}, "notes_on_the_results": {"notes": ["Learned potentials relaxed some other structures of this formula and put them higher, and DFT didn't calculate them. The nearest is in space group P4/mmm, and is estimated to lie about 80 meV per atom higher.", "The relaxed crystal is itself among the listed phases, one built by analogy with a form of Ru₂Al₃.", "No lower state came from starting with parallel spins."]}, "run_times": {"relaxation_and_ground_state": ["The learned potential PET-MAD, first guess at the structure, which DFT may not use (5 atoms): 8 s on 4 vCPUs (Intel Xeon).", "r²SCAN single point, 5 runs (5 atoms): from 7 s (400 k-points, light settings) to 13 s (400 k-points, spin-polarised, light settings) on 4 vCPUs (AMD EPYC), summing to 51 s.", "r²SCAN relaxation (5 atoms, 512 k-points, 5 steps): 15 s on 4 vCPUs (AMD EPYC).", "r²SCAN relaxation (5 atoms, 1,125 k-points, 4 steps): 7 s on 16 vCPUs (AMD EPYC).", "r²SCAN single point with band energies (5 atoms, 576 k-points, bands at 218 k-points): 13 s on 4 vCPUs (AMD EPYC).", "Together these used 7.7 vCPU-minutes."]}}